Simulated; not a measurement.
{"formula": "KCu3Cl6", "space_group": "C2/m", "property": "magnetic ground state among collinear orders", "method": {"name": "r²SCAN", "program": "dft", "known_error": "On oxides and halides that come out as metals without a U in our tests, it told rightly whether a magnet has a net moment or is an antiferromagnet in 25 of 44, and gave moments to 32 of 38 that have no magnetic order. Its competing phases and elements may have used any of our builds. Put on one zero, their energies agreed within 0.13 meV per atom in nine of ten, but about one magnetic run in fifty ended in another state."}, "notes": ["The moments are spins alone, and a site's is that within a sphere whose radius is about 0.4 of its atom's shortest bond.", "A label such as Cu1 counts that element's sites, in the structure's order.", "r²SCAN binds monovalent Cu in halides too weakly against divalent Cu and the metal, by 0.3 to 0.5 eV for each Cu atom in our tests against measurement. So it makes the real CuCl, CuBr and CuI unstable, and halides with less Cu too stable.", "Without a U, r²SCAN can turn an insulating oxide or halide with moments into a metal.", "r²SCAN can give a metal moments that are too large, or that the real one lacks, and can choose the wrong order."], "caution": "Some of these results are doubtful; see the notes after them.", "values": {"magnetic_order": "antiferromagnetic", "kind_of_order_is_decided_in_this_method": true, "net_moment_μB_per_formula_unit": 0.0, "site_moments_μB": {"Cu1": [0.27, -0.27], "Cu2": [0.4, -0.4], "Cl1": [0.1, -0.1], "Cl2": [0.07, -0.07, 0.0]}, "list_of_orders": [{"order": "the ground state's order (spins opposed in none of the Cu2–Cu2 pairs at 3.62 Å, none of the Cu1–Cu1 pairs at 3.97 Å and half of the Cu1–Cu2 pairs at 4.28 Å)", "energy_meV_per_magnetic_atom": -14.4}, {"order": "spins opposed in none of the Cu2–Cu2 pairs at 3.62 Å, all of the Cu1–Cu1 pairs at 3.97 Å and half of the Cu1–Cu2 pairs at 4.28 Å", "energy_meV_per_magnetic_atom": -8.8}, {"order": "spins opposed in all of the Cu2–Cu2 pairs at 3.62 Å, all of the Cu1–Cu1 pairs at 3.97 Å and half of the Cu1–Cu2 pairs at 4.28 Å", "energy_meV_per_magnetic_atom": -1.5}, {"order": "parallel spins", "energy_meV_per_magnetic_atom": 0}]}, "structure": {"cell": {"a": 15.497, "b": 7.251, "c": 3.97, "beta": 91.44}, "sites": [["K", "2a", 0, 0, 0], ["Cu", "2d", 0, 0.5, 0.5], ["Cu", "4f", 0.25, 0.25, 0.5], ["Cl", "4i", 0.2375, 0, 0.1336], ["Cl", "8j", 0.1008, 0.2685, 0.5008]], "relaxed_in": "r²SCAN", "starting_structure": "a calculated one from the Alexandria database"}, "ground_state": {"method": "r²SCAN", "program": "dft", "energy_above_hull_meV_per_atom": 38}, "notes_on_the_results": {"notes": ["By their coarse meshes of k-points, the list's energies can be several meV off.", "Spins are parallel out to 3.97 Å, and opposed in half of the Cu1–Cu2 pairs at 4.28 Å and in none of the Cu2–Cu2 pairs at 5.38 Å. The spins form (100) layers 3.9 Å apart, two up and two down.", "This is the lowest state found from 14 collinear starts. The list's distances and energies, per Cu, are from rougher runs with fewer k-points, on the structure relaxed from parallel spins. With the two compared states relaxed and with the full k-points, this state lies 16.3 meV per Cu below parallel spins. The list leaves out further states, from −0.5 up.", "In its magnetic order, a distortion shifts atoms by up to 0.03 Å, which is averaged out in the structure that is given. Before that averaging, Cu2 has 6 Cl (4 at 2.31 to 2.34 and 2 at 3.06 to 3.16 Å)."]}}